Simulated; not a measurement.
{"formula": "VSe2F5", "space_group": "P-1", "property": "band gap", "method": {"name": "HSE06, without phonons or spin–orbit coupling", "program": "dft", "known_error": "In our tests on 44 magnetic insulators of 3d metals, HSE06 missed the measured gap, mostly an edge of absorption, by 0.7 eV on average, and was usually too wide."}, "notes": ["Those differ slightly, which adds to the error of any difference between the runs, and can by itself fail a check.", "Whether the gap is direct is judged in the zone of the magnetic cell, which is twice as large as the crystal's primitive cell and folds its bands.", "HSE06 can hold up moments and open a false gap in a compound that is really a metal, as many with one d electron or a mixed valence are.", "The remaining notes are on the crystal's structure and ground state.", "The crystal's structure is within 0.1 Å of space group C2/m.", "r²SCAN+U+rVV10 can choose the wrong magnetic order, or give one to a crystal that really has none.", "A U can give moments to a compound with one d electron that really has none, as it does the metal SrVO₃, and VO₂, whose ions really pair."], "caution": "The crystal's structure or ground state is in some doubt; see the notes after the results.", "structure": {"cell": {"a": 3.729, "b": 5.662, "c": 6.331, "alpha": 91.44, "beta": 90.23, "gamma": 109.06}, "sites": [["V", "1a", 0, 0, 0], ["Se", "2i", 0.318, 0.6338, 0.5438], ["F", "1d", 0.5, 0, 0], ["F", "2i", 0.1595, 0.3214, 0.954], ["F", "2i", 0.0345, 0.0676, 0.293]], "relaxed_in": "r²SCAN+U+rVV10 (U = 1 eV on V)", "starting_structure": "a calculated one from the Alexandria database"}, "values": {"band_gap_eV": 0.86, "gap_type": "indirect", "least_direct_gap_eV": 1.0, "sizes_of_the_largest_moments_within_atomic_spheres_μB": {"V": 0.75, "Se": 0.18}}, "ground_state": {"method": "r²SCAN+U+rVV10", "program": "dft", "energy_above_hull_meV_per_atom": 81, "band_gap_eV": 0.2, "magnetic_order": "antiferromagnetic"}, "notes_on_the_results": {"notes": ["The remaining notes are on the crystal's structure and ground state.", "The crystal's relaxation moved far from the starting structure."]}, "run_times": {"this_property": ["HSE06 single point with band energies, 2 runs (16 atoms, 36 k-points, spin-polarised): 67 s (bands at 7 k-points) and 72 s (bands at 9 k-points) on 16 vCPUs (AMD EPYC).", "PBEsol+U single point, 2 runs (16 atoms, 12 k-points, spin-polarised): 12 to 14 s each on 4 vCPUs (AMD EPYC).", "PBEsol+U search for the lowest filling of the orbitals (16 atoms, 12 k-points, spin-polarised, light settings): 1.9 min on 4 vCPUs (AMD EPYC).", "HSE06 single point with band energies (16 atoms, 36 k-points, bands at 9 k-points, spin-polarised): 6.6 min on 16 vCPUs (AMD EPYC).", "Together these used 2.5 vCPU-hours."]}}